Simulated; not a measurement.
{"formula": "Fr3Mn2Br8", "space_group": "R-3m", "property": "magnetic ordering temperature, exchange couplings and magnons", "method": {"name": "r²SCAN linear response, with a classical Monte Carlo", "program": "The DFT code and UppASD 6.0.2", "known_error": "For each of ten metals of 3d elements in our tests, it gave too high an ordering temperature, by a factor of up to two, and for SrFeO₃ by four."}, "notes": ["These values belong to the calculated collinear order, which may well not be the real one, and another order would have others.", "The spins are turned slightly, with all the electrons free to relax, and the energy is mapped on E = −Σ J e·e over pairs of unit vectors, so a positive J favours parallel spins.", "The response is on a k-mesh of 196 points, with 142 empty bands and a smearing of 0.1 eV.", "The response leaves out the U with which the crystal was relaxed.", "The model leaves out anisotropy, which can hold a collinear order against a small gain.", "The Curie–Weiss temperature is much rougher than an ordering temperature, and can have the wrong sign where couplings compete.", "A coupling's neighbours are the number of such pairs that an atom of its first site has, on average.", "The values leave out spin–orbit coupling.", "The remaining notes are on the crystal's structure and ground state.", "Nearly all the compounds of Fr from which the hull is built are copies of like elements' compounds, so a missing competing phase is likelier than usual.", "r²SCAN+U+rVV10 can choose the wrong magnetic order, or give one to a crystal that really has none."], "caution": "Some of these results are doubtful; see the notes after them.", "structure": {"cell": {"a": 7.51, "c": 30.546}, "sites": [["Fr", "3a", 0, 0, 0], ["Fr", "6c", 0, 0, 0.207], ["Mn", "6c", 0, 0, 0.4049], ["Br", "6c", 0, 0, 0.3246], ["Br", "18h", 0.1601, 0.8399, 0.1036]], "relaxed_in": "r²SCAN+U+rVV10 (U = 1.7 eV on Mn)", "starting_structure": "a guess, made by putting other elements into another crystal's structure, with its cell estimated from like compounds, by learned potentials and a fit to DFT's volumes"}, "values": {"curie_temperature_K": null, "mean_field_temperature_K": 162, "curie_weiss_temperature_K": 161, "model_keeps_the_order": false, "magnon_bandwidth_meV": null, "mean_spins_with_what_they_induce_μB": {"Mn": 4.49}, "chief_couplings": [{"pair": "Mn–Mn", "distance_Å": 5.81, "neighbours": 1, "J_meV": -0.12}, {"pair": "Mn–Mn", "distance_Å": 6.16, "neighbours": 3, "J_meV": -0.08}, {"pair": "Mn–Mn", "distance_Å": 7.51, "neighbours": 6, "J_meV": 7.04}]}, "ground_state": {"method": "r²SCAN+U+rVV10", "program": "dft", "energy_above_hull_meV_per_atom": 82, "magnetic_order": "ferromagnetic", "kind_of_order_is_decided_in_this_method": false}, "notes_on_the_results": {"notes": ["An oxide or a halide without a gap is often a false metal, whose couplings can be far from the real crystal's.", "In this calculation it is a metal.", "All of one atom's couplings add up to: Mn +41.6 meV. The model fades them out between 7 and 14 Å, and each sum is of the faded ones, though the chief couplings are given whole.", "Cooled in UppASD, the model ends in another collinear order, 0.09 meV per spin below this order. That gain is 0.4% of the cooled state's energy. In that state the Mn–Mn pairs at 6.16 Å that are parallel in this order have a mean cosine of −1.00, and the Mn–Mn pairs at 9.71 Å that are parallel in this order have a mean cosine of −1.00.", "In a classical Monte Carlo (UppASD) the cooled state orders at 81 K, against 162 K in mean field. Since that state isn't the collinear order that was calculated, only the mean-field figure, which is nearly the same for both, is given as a value. In one direction its order has next to no stiffness, since its layers or chains are hardly coupled or since couplings cancel, and a lone layer or chain of such spins never quite orders. So the Monte Carlo's figure is only an estimate: the temperature at which the order spreads across the finite sample that was simulated, or across one of its layers. Whether and where the real crystal orders would depend on its anisotropy and on quantum fluctuations, which are left out.", "The remaining notes are on the crystal's structure and ground state.", "The magnetic order is undecided, since the lowest states are too close to rank with confidence.", "The Mn ions lie on a symmetry axis and, by a rough count from the net moment, may have their d level partly filled. Uniform strains that split it led to no clearly lower state, but no run started from a Jahn–Teller distortion that alternates from ion to ion. So r²SCAN+U+rVV10 could have missed a gap that needs such a distortion, or an order of the orbitals or charges.", "The crystal comes out as a metal with its U, which suits insulators: a U favours moments, and an order of charges or orbitals that would open a gap can be missed."]}, "run_times": {"this_property": ["r²SCAN single point (13 atoms, 36 k-points, spin-polarised, light settings): 26 s on 4 vCPUs (Intel Xeon).", "r²SCAN single point with exchange couplings (13 atoms, 196 k-points, spin-polarised): 9.3 min on 16 vCPUs (Intel Xeon).", "UppASD, classical Heisenberg Monte Carlo temperature scan with the model's ground state (2 spins and 43 couplings per cell, supercells of some thousands of spins): 35 s on 16 vCPUs (Intel Xeon).", "Together these used 2.7 vCPU-hours."]}}